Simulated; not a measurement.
{"formula": "LiMnFeF6", "space_group": "P321", "property": "dielectric response", "method": {"name": "r²SCAN+U (U = 1.7 eV on Mn and 2.5 eV on Fe) finite displacements for the vibrations and the Born charges, by forces and Berry phases, and HSE06 perturbation theory for the electronic permittivity, at 0 K, in its magnetic order", "program": "dft", "known_error": "In our tests of this method on magnetic insulators in which HSE06 gave a value, most of them with a U, the electronic permittivity was typically 5% from the measured one (12 crystals, whose mean errors reached 10%), and the static one typically 7% (15, many measured at room temperature, whose mean errors reached 21%)."}, "notes": ["Perturbation theory here doesn't take r²SCAN with spin, so the electronic permittivity is HSE06's, on the same structure.", "The indices and the reflectance, at normal incidence, hold well below the gap and above the vibrations, and the polarisability is by Clausius and Mossotti's relation. A single permittivity is a mean over directions, and the single index and the reflectance follow from the mean electronic permittivity. The principal indices are listed lowest first, and the birefringence is their spread.", "Tensors have x along a and y in the plane of a and b, and a Born tensor is that of the atom at its site's listed position, with a row for each direction of the field. An element's sites are numbered in the structure's order.", "The listed frequencies are harmonic, at Γ and transverse, with each degenerate set given once. Stability away from Γ wasn't calculated.", "The static permittivity is for a cell that keeps its shape, so it leaves out any part from a piezoelectric strain.", "The remaining notes are on the crystal's structure and ground state.", "In our tests on five chlorides and bromides, the gap in r²SCAN with a U was up to 1.5 eV too narrow. We have tested no fluoride, whose gap may be several eV too narrow.", "r²SCAN+U can choose the wrong magnetic order, or give one to a crystal that really has none."], "caution": "The crystal's structure or ground state is in some doubt; see the notes after the results.", "values": {"static_permittivity": 8.03, "electronic_permittivity": 2.45, "ionic_permittivity": 5.58, "refractive_index": 1.57, "principal_refractive_indices": [1.558, 1.569, 1.569], "birefringence": 0.011, "reflectance_below_the_gap": 0.049, "electronic_polarisability_Å3_per_formula_unit": 8.05, "static_permittivity_tensor": [[8.22, 0, 0], [0, 8.22, 0], [0, 0, 7.67]], "electronic_permittivity_tensor": [[2.46, 0, 0], [0, 2.46, 0], [0, 0, 2.43]], "born_charges_e": [{"site": "Li", "mean": 1.13, "tensor": [[1.16, 0, 0], [0, 1.17, 0.01], [0, 0.11, 1.07]]}, {"site": "Mn", "mean": 2.37, "tensor": [[2.42, 0, 0], [0, 2.37, 0.03], [0, 0.16, 2.33]]}, {"site": "Fe1", "mean": 3.25, "tensor": [[3.46, 0, 0], [0, 3.46, 0], [0, 0, 2.84]]}, {"site": "Fe2", "mean": 3.43, "tensor": [[3.43, -0.01, 0], [0.01, 3.43, 0], [0, 0, 3.44]]}, {"site": "F1", "mean": -1.14, "tensor": [[-1.17, 0.3, -0.34], [0.34, -1.24, 0.03], [-0.32, -0.01, -1.01]]}, {"site": "F2", "mean": -1.14, "tensor": [[-1.34, -0.23, -0.51], [-0.17, -0.94, -0.07], [-0.51, -0.11, -1.15]]}, {"site": "F3", "mean": -1.16, "tensor": [[-1.37, 0.16, 0.51], [0.1, -0.94, 0.02], [0.56, -0.05, -1.16]]}], "infrared_active_frequencies_cm-1": [90, 94, 113, 114, 127, 128, 133, 152, 160, 169, 182, 204, 210, 213, 222, 232, 238, 257, 258, 264, 272, 272, 283, 289, 293, 307, 329, 331, 354, 368, 375, 395, 404, 425, 448, 467, 468, 510, 541, 547], "permittivity_that_each_adds": [0.01, 0.09, 0.14, 0.13, 0.11, 0.0, 0.18, 0.36, 0.02, 0.34, 0.18, 0.01, 0.2, 0.06, 0.34, 0.04, 0.09, 0.76, 0.0, 0.15, 0.12, 0.26, 0.34, 0.02, 0.0, 0.24, 0.13, 0.03, 0.12, 0.09, 0.0, 0.03, 0.17, 0.0, 0.19, 0.18, 0.44, 0.0, 0.0, 0.0], "other_optical_frequencies_cm-1": [101, 134, 203, 222, 236, 257, 305, 335, 381, 455, 516, 539], "highest_polar_longitudinal_frequency_cm-1": 592}, "structure": {"cell": {"a": 8.715, "c": 4.721}, "sites": [["Li", "3e", 0.2959, 0, 0], ["Mn", "3f", 0.6367, 0, 0.5], ["Fe", "1b", 0, 0, 0.5], ["Fe", "2d", "1/3", "2/3", 0.9997], ["F", "6g", 0.0993, 0.8849, 0.7271], ["F", "6g", 0.1213, 0.5415, 0.7697], ["F", "6g", 0.2213, 0.7689, 0.2265]], "relaxed_in": "r²SCAN+U (U = 1.7 eV on Mn and 2.5 eV on Fe)", "starting_structure": "a calculated one from the Materials Project"}, "ground_state": {"method": "r²SCAN+U", "program": "dft", "energy_above_hull_meV_per_atom": 12, "magnetic_order": "ferrimagnetic"}, "notes_on_the_results": {"notes": ["Of the 5.58 that the ions add to the mean permittivity, 0.76 comes from the vibration at 257 cm⁻¹ (kinetic energy 47% F, 40% Li and 13% Mn). The lowest vibration that adds 0.1 or more is at 113 cm⁻¹ (86% F and 10% Fe), and adds 0.14. The polar vibrations' mean frequency, weighted by what each adds and taken over inverse squares, is 206 cm⁻¹.", "The lowest optical vibration's kinetic energy is 47% F and 45% Fe, and the highest one's 60% F and 31% Fe.", "For comparison, the crystal was relaxed again and calculated wholly in PBEsol, with a U of 3.5 eV on Fe and 3.9 eV on Mn. Its volume there is 1.0% larger. Its gap on the k-mesh is then 2.13 eV. That gives a mean electronic permittivity of 2.79 and a static one of 9.00, with the lowest vibration at 86 cm⁻¹. That relaxation, and any run in PBEsol with phonons or Berry phases, count in this record's times, but not in its values.", "The remaining notes are on the crystal's structure and ground state.", "The crystal lies 12 meV per atom above another structure of this formula, one from the Materials Project in space group P321 too but with its atoms arranged differently."]}, "run_times": {"this_property": ["r²SCAN+U finite-difference Γ-point phonons with their ground state (27 atoms, 45 k-points, spin-polarised): 20 min on 16 vCPUs (Intel Xeon).", "r²SCAN+U single point with Berry-phase polarisation, 28 runs (27 atoms, 96 k-points, spin-polarised): 19 to 81 s each on 16 vCPUs, summing to 24 min.", "HSE06 single point (27 atoms, 16 k-points, spin-polarised): 65 s on 16 vCPUs (Intel Xeon).", "HSE06 DFPT permittivity and Born charges with their ground state (27 atoms, 16 k-points, further k-points of its own for the field's response, spin-polarised): 6.8 min on 32 vCPUs (Intel Xeon).", "PBEsol+U single point, 2 runs (27 atoms, spin-polarised): 13 s (36 k-points) and 2.0 min (180 k-points) on 4 vCPUs.", "PBEsol+U relaxation (27 atoms, 36 k-points, spin-polarised, 6 steps): 62 s on 4 vCPUs (Intel Xeon Platinum 8488C).", "PBEsol+U single point with band energies, 3 runs (27 atoms, 180 k-points, spin-polarised): from 2.2 min (bands at 55 k-points) to 3.1 min (bands at 42 k-points) on 4 vCPUs, summing to 7.8 min.", "PBEsol+U DFPT Γ-point phonons, permittivity and Born charges with their ground state (27 atoms, 45 k-points, further k-points of its own for the field's response, spin-polarised): 2.0 min on 16 vCPUs (AMD EPYC).", "Together these used 17 vCPU-hours."]}}